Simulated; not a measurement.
{"formula": "Rb2HfS4", "space_group": "Pbca", "property": "spin–orbit splittings at the band edges", "method": {"name": "r²SCAN with spin–orbit coupling", "program": "dft", "known_error": "In our tests on 11 semiconductors with no atom heavier than tellurium, r²SCAN's split-off energies were typically 5% under the measured ones (in Carrier and Wei, arXiv:cond-mat/0403409), while its gaps are usually too narrow, and its spin splittings have had only one test against measurement (Sakano et al., arXiv:1205.3005)."}, "notes": ["The bands, and so the gap, were made self-consistent with spin–orbit coupling, with no atom moved.", "The crystal has an inversion, which with time reversal keeps every level twofold, so no band's spins are split.", "Coordinates of k are in the reciprocal axes of the conventional cell.", "The remaining notes are on the crystal's structure and ground state.", "The gap in r²SCAN+rVV10 is typically 20 to 30% too narrow, by our tests."], "structure": {"cell": {"a": 6.682, "b": 23.463, "c": 9.757}, "sites": [["Rb", "8c", 0.0405, 0.1977, 0.069], ["Rb", "8c", 0.1915, 0.5346, 0.3556], ["Hf", "8c", 0.0333, 0.1317, 0.673], ["S", "8c", 0.0463, 0.1593, 0.4167], ["S", "8c", 0.1308, 0.587, 0.0394], ["S", "8c", 0.1512, 0.5688, 0.6674], ["S", "8c", 0.2323, 0.7033, 0.7708]], "relaxed_in": "r²SCAN+rVV10", "starting_structure": "a calculated one from the Materials Project"}, "values": {"r²SCAN_gap_without_the_coupling_eV": 2.45, "r²SCAN_gap_with_the_coupling_eV": 2.42, "valence_top_at": "Γ", "conduction_bottom_at": "near k = (0.33, 0, 0.5)", "valence_spin_splitting_meV": 0, "valence_spin_splitting_coefficient_α_eV_Å": 0, "conduction_spin_splitting_meV": 0, "conduction_spin_splitting_coefficient_α_eV_Å": 0}, "ground_state": {"method": "r²SCAN+rVV10", "program": "dft", "energy_above_hull_meV_per_atom": 0, "magnetic_order": "none"}, "notes_on_the_results": {"notes": ["Without the coupling, neither edge is a threefold level that lies clear of the other bands, so no split-off energy is given."]}, "run_times": {"this_property": ["r²SCAN single point (56 atoms, 8 k-points): 65 s on 4 vCPUs (AMD EPYC).", "r²SCAN single point (56 atoms, 24 k-points): 50 s on 16 vCPUs (Intel Xeon).", "r²SCAN single point with band energies, 2 runs (56 atoms, 8 k-points): 4 s (bands at 19 k-points) and 4 s (bands at 40 k-points) on one H100 GPU.", "r²SCAN single point with band energies (56 atoms, 8 k-points, bands at 21 k-points): 98 s on 4 vCPUs (Intel Xeon 6975P-C).", "r²SCAN+SOC single point with band energies (56 atoms, 8 k-points, with a search for the band edges over many further k-points): 3.5 min on 16 vCPUs (Intel Xeon).", "Together these used 80 vCPU-minutes and 8 s of an H100."]}}